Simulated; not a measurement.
{"formula": "Na2NiFeF7", "space_group": "Imma", "property": "phonon spectrum", "method": {"name": "harmonic phonons by finite displacements in r²SCAN+U", "program": "Our DFT code for the forces and phonopy 4.13 for the interpolation, with our own scripts for the force constants and sums", "known_error": "In our tests of r²SCAN, 11 of 136 crystals with a measured structure had an imaginary mode, and in 7 crystals whose lowest mode was at 20i to 73i cm⁻¹, VASP's lay within 9 cm⁻¹ of it."}, "notes": ["The force constants are from frozen waves at 5 distinct wavevectors, on a superlattice that is at least 14 Å across.", "The LO–TO splitting is from Born charges and ε∞ found by perturbation theory in our DFT code with PBEsol+U, on the crystal as relaxed in PBEsol+U, with a U of 3.5 eV on Fe and 6.2 eV on Ni, so the longitudinal modes and the highest frequency are less sure than the rest.", "The optical frequencies at Γ are without the shift of the longitudinal modes.", "The zone's boundary is listed only where a wave doubles the cell.", "The forces are those of its calculated ferrimagnetic order at 0 K.", "The dispersion's lines are in the reciprocal axes of the conventional cell, and run from Γ up to the wave that doubles the primitive cell. A point with * is interpolated, which is least sure for the lowest branches, and can make a real mode imaginary. At ζ = 0 the longitudinal modes have their shift for that direction.", "A negative frequency is an imaginary one.", "Wavevectors q are in the reciprocal axes of the conventional cell. After ≡ comes the shortest equivalent one.", "The remaining notes are on the crystal's structure and ground state.", "In our tests on five chlorides and bromides, the gap in r²SCAN with a U was up to 1.5 eV too narrow. We have tested no fluoride, whose gap may be several eV too narrow.", "r²SCAN+U can choose the wrong magnetic order, or give one to a crystal that really has none."], "caution": "Some of these results are doubtful; see the notes after them.", "structure": {"cell": {"a": 7.198, "b": 10.289, "c": 7.44}, "sites": [["Na", "4a", 0, 0, 0], ["Na", "4c", 0.25, 0.25, 0.25], ["Ni", "4d", 0.25, 0.25, 0.75], ["Fe", "4b", 0, 0, 0.5], ["F", "4e", 0, 0.25, 0.8537], ["F", "8h", 0, 0.0918, 0.2688], ["F", "16j", 0.1998, 0.1161, 0.5638]], "relaxed_in": "r²SCAN+U (U = 2.4 eV on Ni and 2.5 eV on Fe)", "starting_structure": "a calculated one from the Materials Project"}, "values": {"has_imaginary_modes": true, "most_imaginary_frequency_cm-1": -57, "most_imaginary_at": "q = (0, 0, 1) ≡ (0, 1, 0)", "highest_frequency_cm-1": 615, "optical_frequencies_at_gamma_cm-1": [-24, -16, 9, 54, 87, 95, 99, 103, 104, 111, 115, 118, 125, 130, 131, 133, 134, 147, 152, 160, 167, 171, 173, 179, 179, 180, 189, 191, 214, 216, 217, 221, 224, 226, 233, 234, 255, 259, 284, 287, 299, 305, 314, 321, 356, 357, 388, 395, 396, 403, 409, 417, 437, 438, 447, 498, 507, 514, 532, 554, 560, 561, 582], "highest_longitudinal_frequency_at_gamma_cm-1": 604, "frequencies_at_zone_boundary_cm-1": {"q = (0, 0, 1) ≡ (0, 1, 0)": [-57, -23, 16, 55, 78, 79, 83, 93, 99, 101, 105, 107, 112, 114, 115, 119, 131, 132, 136, 137, 140, 145, 148, 162, 172, 176, 180, 184, 194, 201, 201, 212, 225, 229, 238, 245, 247, 259, 260, 264, 272, 282, 286, 295, 308, 311, 315, 323, 336, 361, 368, 382, 397, 425, 428, 449, 458, 463, 464, 488, 516, 525, 584, 585, 599, 611], "q = (0, 1/2, 1/2)": [-32, 26, 55, 61, 63, 64, 65, 66, 91, 91, 95, 103, 108, 108, 118, 127, 127, 133, 143, 143, 152, 155, 165, 169, 170, 176, 180, 181, 182, 204, 205, 211, 214, 218, 221, 239, 241, 249, 257, 261, 275, 280, 295, 299, 302, 307, 316, 317, 353, 354, 393, 397, 400, 401, 422, 461, 462, 467, 482, 508, 517, 547, 554, 583, 588, 592], "q = (1/2, 0, 1/2)": [-26, -5, 22, 34, 41, 64, 78, 79, 92, 94, 110, 117, 118, 122, 126, 131, 132, 133, 138, 140, 146, 153, 153, 161, 163, 169, 177, 182, 184, 208, 208, 209, 217, 221, 241, 251, 252, 253, 257, 264, 266, 279, 289, 303, 305, 306, 309, 310, 333, 364, 378, 389, 393, 403, 445, 454, 460, 470, 483, 495, 528, 539, 541, 572, 593, 615], "q = (1/2, 1/2, 0)": [-26, -26, 48, 48, 67, 67, 74, 74, 84, 84, 104, 104, 113, 113, 128, 128, 134, 134, 137, 137, 155, 155, 157, 157, 167, 167, 177, 177, 194, 194, 206, 206, 212, 212, 246, 246, 257, 257, 264, 264, 268, 268, 292, 292, 298, 298, 336, 336, 348, 348, 378, 378, 414, 414, 444, 444, 462, 462, 475, 475, 529, 529, 575, 575, 600, 600]}, "dispersion_cm-1": {"(ζ, 0, 0)": {"ζ = 0": [-24, -16, 0, 0, 0, 9, 54, 87, 95, 99, 104, 105, 111, 115, 118, 125, 131, 131, 133, 147, 151, 152, 160, 167, 171, 173, 179, 180, 189, 191, 195, 214, 217, 221, 223, 226, 233, 234, 254, 255, 259, 284, 287, 299, 305, 314, 321, 356, 357, 388, 395, 403, 405, 409, 417, 437, 438, 447, 507, 514, 532, 540, 560, 561, 582, 604], "ζ = 1/2*": [-37, 11, 31, 33, 42, 59, 76, 84, 94, 97, 97, 102, 113, 115, 117, 130, 134, 141, 144, 145, 147, 154, 157, 163, 165, 168, 170, 180, 187, 189, 203, 221, 221, 223, 223, 245, 251, 252, 257, 258, 273, 283, 292, 297, 300, 311, 314, 336, 346, 364, 365, 384, 407, 424, 431, 450, 451, 469, 484, 498, 498, 528, 572, 584, 590, 612], "ζ = 1": [-57, -23, 16, 55, 78, 79, 83, 93, 99, 101, 105, 107, 112, 114, 115, 119, 131, 132, 136, 137, 140, 145, 148, 162, 172, 176, 180, 184, 194, 201, 201, 212, 225, 229, 238, 245, 247, 259, 260, 264, 272, 282, 286, 295, 308, 311, 315, 323, 336, 361, 368, 382, 397, 425, 428, 449, 458, 463, 464, 488, 516, 525, 584, 585, 599, 611]}, "(0, ζ, 0)": {"ζ = 0": [-24, 0, 0, 0, 9, 50, 54, 87, 95, 99, 103, 108, 115, 118, 118, 125, 130, 131, 133, 134, 147, 160, 161, 167, 171, 173, 179, 180, 186, 189, 191, 214, 216, 221, 224, 226, 233, 234, 241, 259, 266, 284, 287, 299, 305, 314, 341, 356, 357, 388, 395, 396, 403, 409, 417, 437, 438, 447, 498, 514, 532, 554, 560, 561, 582, 597], "ζ = 1/2*": [-32, 11, 41, 55, 60, 65, 77, 80, 82, 92, 102, 106, 112, 115, 121, 128, 128, 132, 141, 143, 144, 147, 150, 157, 162, 176, 180, 186, 188, 203, 206, 213, 214, 219, 224, 244, 244, 245, 259, 263, 269, 277, 280, 292, 301, 310, 333, 341, 358, 373, 383, 387, 401, 407, 429, 441, 448, 452, 496, 501, 503, 543, 573, 584, 593, 597], "ζ = 1": [-57, -23, 16, 55, 78, 79, 83, 93, 99, 101, 105, 107, 112, 114, 115, 119, 131, 132, 136, 137, 140, 145, 148, 162, 172, 176, 180, 184, 194, 201, 201, 212, 225, 229, 238, 245, 247, 259, 260, 264, 272, 282, 286, 295, 308, 311, 315, 323, 336, 361, 368, 382, 397, 425, 428, 449, 458, 463, 464, 488, 516, 525, 584, 585, 599, 611]}, "(0, 0, ζ)": {"ζ = 0": [-16, 0, 0, 0, 9, 22, 54, 95, 99, 103, 104, 111, 113, 115, 118, 130, 130, 133, 134, 138, 147, 152, 160, 167, 173, 179, 179, 179, 180, 191, 193, 214, 216, 217, 221, 224, 232, 233, 234, 255, 259, 284, 287, 299, 305, 320, 321, 357, 358, 388, 396, 403, 409, 414, 417, 437, 438, 488, 498, 507, 532, 554, 560, 561, 564, 582], "ζ = 1/2*": [-35, 28, 41, 46, 48, 59, 68, 83, 90, 100, 107, 110, 111, 114, 120, 120, 129, 130, 138, 144, 146, 152, 158, 161, 171, 176, 179, 186, 189, 199, 206, 207, 220, 223, 228, 232, 247, 254, 260, 264, 265, 277, 280, 288, 301, 306, 313, 336, 344, 375, 385, 389, 397, 410, 428, 445, 450, 486, 494, 499, 525, 530, 568, 573, 587, 594], "ζ = 1": [-57, -23, 16, 55, 78, 79, 83, 93, 99, 101, 105, 107, 112, 114, 115, 119, 131, 132, 136, 137, 140, 145, 148, 162, 172, 176, 180, 184, 194, 201, 201, 212, 225, 229, 238, 245, 247, 259, 260, 264, 272, 282, 286, 295, 308, 311, 315, 323, 336, 361, 368, 382, 397, 425, 428, 449, 458, 463, 464, 488, 516, 525, 584, 585, 599, 611]}}, "density_of_states": {"bin_width_cm-1": 40, "percent_of_modes": [2, 7, 10, 14, 10, 9, 9, 8, 4, 5, 3, 5, 4, 2, 5, 1], "percent_imaginary": 2.0}, "mean_frequency_cm-1": null, "zero_point_energy_meV_per_atom": null, "vibrational_entropy_J_per_K_mol_atoms": null, "isochoric_heat_capacity_J_per_K_mol_atoms": null}, "ground_state": {"method": "r²SCAN+U", "program": "our DFT code", "energy_above_hull_meV_per_atom": 2, "magnetic_order": "ferrimagnetic"}, "notes_on_the_results": {"notes": ["There are imaginary modes at 5 of the 5 wavevectors that were calculated. The lowest calculated mode is 57i cm⁻¹ at the zone-boundary point q = (0, 0, 1) ≡ (0, 1, 0). It has 52% of its kinetic energy on Na and 44% on F, and moves the atoms mostly along b. Na moves furthest. So the crystal would distort at 0 K, unless zero-point motion prevents it. Heat can make such a structure stable, which harmonic phonons can't show.", "The sums over the modes don't count as values, since they need every mode to be real. With every imaginary mode, which is 2.0% of all, taken as a real one of the same size, the sums over the zone give a mean frequency of 253 cm⁻¹, a zero-point energy of 47.1 meV per atom, and at 298 K an entropy of 27.9 and a heat capacity of 21.4 J/(K·mol of atoms)."]}, "run_times": {"this_property": ["Our DFT code, r²SCAN+U single point (22 atoms, 4×4×4 k-mesh, spin-polarised): 74 s on 4 vCPUs (Intel Xeon).", "Our DFT code, r²SCAN+U single point, 92 runs (spin-polarised): from 18 s (22 atoms, 4×4×4 k-mesh) to 1.8 min (44 atoms, 32 k-points) on 16 vCPUs, summing to 82 min.", "Our DFT code, PBEsol+U single point, 2 runs (22 atoms, spin-polarised): 20 s (45 k-points) and 33 s (5×5×5 k-mesh) on 4 vCPUs (AMD EPYC).", "Our DFT code, PBEsol+U relaxation (22 atoms, 45 k-points, spin-polarised, 5 steps): 12 s on 16 vCPUs (AMD EPYC).", "Our DFT code, PBEsol+U single point with band energies, 2 runs (22 atoms, 5×5×5 k-mesh, spin-polarised): 9 s (bands at 8 k-points) and 17 s (bands at 55 k-points) on 16 vCPUs (AMD EPYC).", "Our DFT code, PBEsol+U DFPT permittivity and Born charges with their ground state (22 atoms, 72 k-points, further k-points of its own for the field's response, spin-polarised): 48 s on 16 vCPUs (AMD EPYC).", "phonopy, phonon spectrum and thermal properties from given force constants (22 atoms): 8 s on 4 vCPUs (AMD EPYC).", "phonopy, phonon density of states from given force constants (22 atoms): 4 s on 4 vCPUs (AMD EPYC).", "phonopy, phonon dispersion from given force constants (22 atoms): 2 s on 4 vCPUs (AMD EPYC).", "Together these used 22 vCPU-hours."]}}